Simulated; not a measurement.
{"formula": "RbK2PtO4", "space_group": "I-4m2", "property": "Bader charges", "method": {"name": "r²SCAN, with Bader's analysis of the density", "program": "our DFT code", "known_error": "In our tests on over 100 crystals, our DFT code's and VASP's mean charges of an element differed by 0.01 e in the median, and by about 0.3 e at most, in perchlorates, where our DFT code's match a calculation with all the electrons."}, "notes": ["A Bader charge is not an oxidation state: in a salt it's usually smaller, and in an alloy it also counts how the atoms share the space.", "Our own script averages the atoms' charges, and gives any maximum of the density on a bond between two like atoms of a non-metal or metalloid to those atoms.", "The values leave out spin–orbit coupling.", "The remaining notes are on the crystal's structure and ground state.", "With spin–orbit coupling a gap in r²SCAN is usually too narrow, so it needn't be nearer the real one than the gap without.", "The magnetic orders were compared without spin–orbit coupling, which is strong on Pt, and can change which is lowest.", "r²SCAN can choose the wrong magnetic order, or give one to a crystal that really has none."], "caution": "The crystal's structure or ground state is in some doubt; see the notes after the results.", "values": {"mean_charges_e": {"Rb": 0.85, "K": 0.85, "Pt": 1.39, "O": -0.99}, "mean_basin_volumes_Å3": {"Rb": 23.4, "K": 19.6, "Pt": 20.4, "O": 16.1}}, "structure": {"cell": {"a": 6.392, "c": 7.218}, "sites": [["Rb", "2a", 0, 0, 0], ["K", "2b", 0, 0, 0.5], ["K", "2c", 0, 0.5, 0.25], ["Pt", "2d", 0, 0.5, 0.75], ["O", "8h", 0.2916, 0.7916, 0.25]], "relaxed_in": "r²SCAN", "starting_structure": "a calculated one from the Alexandria database"}, "ground_state": {"method": "r²SCAN", "program": "our DFT code", "energy_above_hull_meV_per_atom": 3, "magnetic_order": "antiferromagnetic"}, "notes_on_the_results": {"notes": ["The remaining notes are on the crystal's structure and ground state.", "Without a U, the gap in r²SCAN of a compound with moments on an open d shell can be several times too narrow."]}, "run_times": {"this_property": ["Our DFT code, r²SCAN single point with Bader charges (16 atoms, 128 k-points, spin-polarised): 79 s on 4 vCPUs (Intel Xeon)."]}}